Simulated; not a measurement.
{"formula": "Yb2Au3Sn2", "space_group": "R-3m", "property": "Bader charges", "method": {"name": "r²SCAN, with Bader's analysis of the density", "program": "our DFT code", "known_error": "In our tests on over 100 crystals, our DFT code's and VASP's mean charges of an element differed by 0.01 e in the median, and by about 0.3 e at most, in perchlorates, where our DFT code's match a calculation with all the electrons."}, "notes": ["Sites are numbered by element in the order of the structure's list, and are given only where an element's atoms differ by 0.05 e or more.", "A Bader charge is not an oxidation state: in a salt it's usually smaller, and in an alloy it also counts how the atoms share the space.", "Our own script averages the atoms' charges, and gives any maximum of the density on a bond between two like atoms of a non-metal or metalloid to those atoms.", "Electrons between the atoms, as in an electride, count as an atom's unless the density has a maximum there.", "The values leave out spin–orbit coupling.", "The remaining notes are on the crystal's structure and ground state.", "r²SCAN binds trivalent Yb too weakly, by about 0.6 eV for each Yb atom beyond its usual error, and divalent YbCl₂ by 0.4, in our tests against measurement. It also puts Yb's filled 4f levels too high, which narrows the gap of a compound of divalent Yb or closes it."], "caution": "The crystal's structure or ground state is in some doubt; see the notes after the results.", "values": {"mean_charges_e": {"Yb": 1.47, "Au": -1.05, "Sn": 0.1}, "charges_of_unlike_sites_e": {"Au1": -0.93, "Au2": -1.15, "Au3": -1.05, "Sn1": 0.26, "Sn2": -0.06}, "mean_basin_volumes_Å3": {"Yb": 16.0, "Au": 25.9, "Sn": 23.2}}, "structure": {"cell": {"a": 4.784, "c": 47.297}, "sites": [["Yb", "3a", 0, 0, 0], ["Yb", "3b", 0, 0, 0.5], ["Yb", "6c", 0, 0, 0.0776], ["Au", "6c", 0, 0, 0.1431], ["Au", "6c", 0, 0, 0.2986], ["Au", "6c", 0, 0, 0.4344], ["Sn", "6c", 0, 0, 0.2088], ["Sn", "6c", 0, 0, 0.3738]], "relaxed_in": "r²SCAN", "starting_structure": "a measured one from the Crystallography Open Database"}, "ground_state": {"method": "r²SCAN", "program": "our DFT code", "energy_above_hull_meV_per_atom": 0, "magnetic_order": "none"}, "notes_on_the_results": {"notes": ["The remaining notes are on the crystal's structure and ground state.", "Spin–orbit coupling takes the ground state's density of states at the Fermi level from 0.60 to 2.70 per eV per atom. So large a change may come from a sharp peak, and is then unreliable."]}, "run_times": {"this_property": ["Our DFT code, r²SCAN single point with Bader charges (14 atoms, 392 k-points): 38 s on 16 vCPUs (AMD EPYC)."]}}